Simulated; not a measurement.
{"formula": "Pd2Cu2P", "space_group": "Ccc2", "property": "Bader charges", "method": {"name": "r²SCAN, with Bader's analysis of the density", "program": "our DFT code", "known_error": "In our tests on over 100 crystals, our DFT code's and VASP's mean charges of an element differed by 0.01 e in the median, and by about 0.3 e at most, in perchlorates, where our DFT code's match a calculation with all the electrons."}, "notes": ["A Bader charge is not an oxidation state: in a salt it's usually smaller, and in an alloy it also counts how the atoms share the space.", "Our own script averages the atoms' charges, and gives any maximum of the density on a bond between two like atoms of a non-metal or metalloid to those atoms.", "Electrons between the atoms, as in an electride, count as an atom's unless the density has a maximum there."], "structure": {"cell": {"a": 6.892, "b": 7.212, "c": 5.46}, "sites": [["Pd", "8d", 0.2028, 0.0524, 0], ["Cu", "8d", 0.0486, 0.3035, 0.3235], ["P", "4c", 0.25, 0.25, 0.6553]], "relaxed_in": "r²SCAN", "starting_structure": "a calculated one from the Materials Project"}, "values": {"mean_charges_e": {"Pd": -0.16, "Cu": 0.3, "P": -0.29}, "mean_basin_volumes_Å3": {"Pd": 16.0, "Cu": 11.5, "P": 13.0}}, "ground_state": {"method": "r²SCAN", "program": "our DFT code", "energy_above_hull_meV_per_atom": 6, "magnetic_order": "none"}, "run_times": {"this_property": ["Our DFT code, r²SCAN single point with Bader charges (10 atoms, 640 k-points): 94 s on 4 vCPUs (Intel Xeon)."]}}